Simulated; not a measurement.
{"property": "how strain changes a hop's barrier", "host": "rutile GeO2", "formula": "GeO2", "defect": "an interstitial S", "symbol": "S_i", "method": "Plane-wave PAW DFT, in a supercell of 144 sites with one k-point away from Γ, Gaussian smearing of 0.01 eV and no symmetry, at 0 K and without vibrations, dispersion or spin–orbit coupling. The starts are the lowest form and the highest saddle of the lowest path for long-range travel that a search with elastic bands had found in r²SCAN, without strain and with an older build. r²SCAN relaxed the atoms to 0.005 eV/Å without strain, and to 0.01 at each strain of the series. The saddle, to twice those forces, came from a minimum-mode search that tested its curvature and order once but not its ends, and was mostly followed by relaxations across that mode and our own Newton steps along it. HSE06 and PBEsol each moved the atoms again, without strain. Each method has its own lattice and elastic constants, and its cutoff's middle is 570 eV in r²SCAN, 510 eV in HSE06 and 510 eV in PBEsol. Each relaxed cell was searched for lower electronic states. A strained one starts from the unstrained structure and magnetic order, so another form may come lower under strain. Dipoles come from the stress less the perfect supercell's, averaged over the defect's own symmetry. Charged formation energies have Kumagai and Oba's correction, with r²SCAN's static permittivity and its slope in the strain. Their dipoles take the band edge's own slope, in place of the program's estimated offset. A barrier is a plain difference of energies.", "known_error": "This kind missed its check against measurements. The main methods missed five measured migration volumes, all small, by 93% of their mean size on average. Only one was in a host with a gap, germanium, where r²SCAN has the right sign but over twice the size. No saddle's anisotropy was checked. A migration volume can depend on the supercell's size, mostly in oxides and Ge. In r²SCAN a larger supercell changed 13 of 77 migration volumes by over 10% and 0.5 Å³, with a median of 19% among those. Ten of them were among the 32 in oxides, and two among the five in Ge.", "definitions": "Strain and stress are positive in tension. The conventional cell's a lies along x and its b in the plane of x and y, and tensors are listed as xx, yy, zz, yz, xz and xy. The elastic dipole is minus the formation energy's slope in the strain, with the atoms' chemical potentials fixed. The relaxation volume is that energy's slope in the pressure, where 1 Å³ is 6.24 meV/GPa. It's the crystal's change of volume at a fixed number of sites. An atom's listed neighbours are only its nearest, and may leave out bonds that are over about a tenth longer. A charged defect's values depend on where its electrons go, and have the Fermi level tied to the valence band's top unless they name the conduction band. Where a strain splits either edge, dipoles and slopes take its mean. The barrier is the saddle's energy over the lowest form's, which needn't lie beside it, and leaves out the defect's formation. The migration dipole is the saddle's less the mean over the lowest form's orientations, and a positive migration volume means that pressure raises the barrier. Under biaxial strain the crystal is a film on the named plane with a free face, and under uniaxial stress a bar along the named direction with free sides, both by linear elasticity. Slopes are for the printed orientation under each equivalent plane or direction. The series takes at each sign the one that lowers the energy most, as if the defect could turn, and does so for the form and the saddle separately, so it gives the easiest copy of this hop, which needn't be enough for long-range travel. The barrier's slopes hold only while a strain splits the lowest form's orientations by less than kT.", "notes": ["Another saddle on the path lay within 0.15 eV of this one, and could become the highest under strain.", "This charge needn't be the stable one at a given Fermi level.", "The series changes the barrier by more than the margin at which the search met another path's top. No such rival was strained, so at the larger strains this needn't be the barrier to travel.", "Without strain, one such path runs only along one line, or any equivalent one, and the search found none as low that spreads further."], "host_crystal": {"space_group": "P4_2/mnm", "a_b_c_Å": {"r²SCAN": [4.412, 4.412, 2.87], "HSE06": [4.408, 4.408, 2.861], "PBEsol": [4.428, 4.428, 2.884]}, "volume_per_atom_Å3": {"r²SCAN": 9.31, "HSE06": 9.27, "PBEsol": 9.42}, "bulk_modulus_GPa": {"r²SCAN": 241, "HSE06": 244, "PBEsol": 220}, "elastic_constants_in_r²SCAN_GPa": {"C11": 324, "C12": 181, "C13": 177, "C33": 581, "C44": 157, "C66": 259}, "band_gap_eV": {"r²SCAN": 2.5, "HSE06": 3.85, "PBEsol": 1.58}, "gap_under_pressure_meV_per_GPa": {"r²SCAN": 51.4, "HSE06": 52.8, "PBEsol": 51.4}}, "lowest_form": {"charge": 2, "net_spin_μB": 0, "structure_in_r²SCAN": {"point_group_within_0.1_Å": "1", "in_words": "One S lies between the sites, with 2 O at 1.66 to 1.67 Å, 1 O at 1.97 Å and 1 Ge at 2.21 Å. One Ge lies between the sites, with 3 O at 1.74 to 1.77 Å, 1 O at 1.97 Å and 1 S at 2.21 Å. A site of Ge, which in the perfect crystal has 6 neighbours at a mean 1.89 Å, is empty, with 6 O at 1.96 to 2.15 Å from its middle.", "nearest_atoms_Å": ["Ge -0.23 1.09 0.04", "S 0.21 -1.07 -0.07", "O 0.79 -0.99 -1.63", "O -1.45 -1.32 -0.03", "O 1.48 1.43 0.03", "O -0.93 0.90 1.64", "O -0.93 0.93 -1.58", "O -1.18 2.82 0.04", "O 0.95 -0.92 1.75"]}, "Bader_charges_and_volumes_in_r²SCAN": "S +1.16 e and 10.3 Å³; Ge +2.41 e and 6.6 Å³; the perfect host's Ge +2.61 e and 5.9 Å³; the perfect host's O -1.31 e and 11.0 Å³", "elastic_dipole_eV": {"r²SCAN": [31.8, 26.8, 36.8, -0.1, 3.1, -1.0], "HSE06": [31.5, 27.6, 38.0, -0.2, 3.7, -0.7], "PBEsol": [28.4, 24.3, 33.7, 0.0, 0.0, -1.3]}, "relaxation_volume_Å3": {"r²SCAN": 20.3, "HSE06": 20.2, "PBEsol": 19.9}, "relaxation_volume_with_the_Fermi_level_at_the_conduction_band_Å3": {"r²SCAN": 36.7, "HSE06": 37.1, "PBEsol": 36.4}}, "saddle": {"charge": 2, "net_spin_μB": 0, "structure_in_r²SCAN": {"point_group_within_0.1_Å": "1", "in_words": "One S lies between the sites, with 3 O at 1.79 to 1.86 Å and 1 Ge at 2.45 Å. The host's other largest moves are O by 0.41 Å, O by 0.40 Å and Ge by 0.35 Å.", "nearest_atoms_Å": ["S 0.00 0.00 0.00", "O -0.75 -1.17 1.13", "O 1.60 -0.82 -0.01", "O -1.59 0.96 -0.13", "Ge -0.09 -2.44 -0.22", "O 1.20 1.68 1.43", "O -1.08 -1.55 -1.65"]}, "Bader_charges_and_volumes_in_r²SCAN": "S +0.82 e and 10.8 Å³", "elastic_dipole_eV": {"r²SCAN": [36.4, 33.6, 20.0, 6.8, 6.2, 12.6], "HSE06": [36.8, 34.8, 19.4, 6.6, 6.1, 12.0], "PBEsol": [32.7, 30.1, 18.7, 6.4, 5.7, 11.2]}, "relaxation_volume_Å3": {"r²SCAN": 21.7, "HSE06": 22.0, "PBEsol": 21.5}, "relaxation_volume_with_the_Fermi_level_at_the_conduction_band_Å3": {"r²SCAN": 38.2, "HSE06": 38.9, "PBEsol": 37.9}}, "hop": {"largest_moves_between_its_ends": "S by (-0.1, 1.4, 0.0) Å and Ge by (-0.3, 0.9, -0.1) Å", "barrier_eV": {"r²SCAN": 2.38, "HSE06": 2.39, "PBEsol": 2.07}, "migration_dipole_eV": {"r²SCAN": [7.1, 4.3, -16.8, 6.8, 6.2, 12.6], "HSE06": [7.2, 5.3, -18.6, 6.6, 6.1, 12.0], "PBEsol": [6.4, 3.7, -15.0, 6.4, 5.7, 11.2]}, "migration_volume_Å3": {"r²SCAN": 1.4, "HSE06": 1.7, "PBEsol": 1.5}, "slopes_of_the_barrier": {"meV_per_%_of_biaxial_strain": {"(0 0 1)": {"r²SCAN": -217, "HSE06": -238, "PBEsol": -194}}, "meV_per_%_of_strain_under_uniaxial_stress": {"[1 0 0]": {"r²SCAN": -77, "HSE06": -79, "PBEsol": -68}, "[0 1 0]": {"r²SCAN": -37, "HSE06": -52, "PBEsol": -28}}}, "classical_rates_with_an_assumed_prefactor_of_1e13_per_s": {"at_400_°C": {"log10_of_hops_per_s": {"r²SCAN": -4.8, "HSE06": -4.9, "PBEsol": -2.5}, "factor_at_1_GPa_of_pressure": {"r²SCAN": 0.86, "HSE06": 0.83, "PBEsol": 0.85}, "range_of_the_methods_in_decades": 2.4}}}, "agreement_of_the_methods": "Each of the defect's volumes and slopes has 3 methods. Of the 8 that aren't close to zero, they agree on every sign, and their range is a median 8% of the largest size.", "series_in_r²SCAN": {"hydrostatic_pressure": {"volume_change_%": [-1.5, 0.0, 1.5], "pressure_GPa": [3.79, 0.0, -3.44], "lowest_form": {"mean_distance_from_S_to_its_2_nearest_O_Å": [1.674, 1.667, 1.663]}, "saddle": {"mean_distance_from_S_to_its_3_nearest_O_Å": [1.815, 1.818, 1.821]}, "barrier_eV": [2.405, 2.377, 2.34]}, "biaxial_strain_on_(0 0 1)": {"strain_%": [-2.0, -1.0, 0.0, 1.0, 2.0], "stress_GPa": [-8.91, -4.21, 0.0, 3.72, 6.98], "volume_change_per_unit_strain": 1.39, "lowest_form": {"mean_distance_from_S_to_its_2_nearest_O_Å": [1.676, 1.671, 1.667, 1.667, 1.669]}, "saddle": {"mean_distance_from_S_to_its_3_nearest_O_Å": [1.805, 1.812, 1.818, 1.823, 1.828]}, "barrier_eV": [2.725, 2.573, 2.377, 2.142, 1.876]}, "uniaxial_stress_along_[1 0 0]_unless_another_is_named": {"strain_%": [-1.0, 0.0, 1.0], "stress_GPa": [-2.09, 0.0, 2.06], "volume_change_per_unit_strain": 0.37, "lowest_form": {"direction": ["[0 1 0]", null, "[1 0 0]"], "mean_distance_from_S_to_its_2_nearest_O_Å": [1.666, 1.667, 1.666]}, "saddle": {"direction": ["[0 1 0]", null, "[1 0 0]"], "mean_distance_from_S_to_its_3_nearest_O_Å": [1.819, 1.818, 1.823]}, "barrier_eV": [2.451, 2.377, 2.339]}}, "run_times": ["r²SCAN relaxation and search for lower states of the perfect supercell, in the DFT code (144 atoms): 155 s on 8 vCPUs (Intel Xeon).", "r²SCAN relaxation and search for lower states, in the DFT code (145 atoms): 175 s on 8 vCPUs (AMD EPYC 9755).", "r²SCAN relaxations and searches for lower states under strain of the perfect supercell, in the DFT code, 4 runs (144 atoms): 183 to 333 s each on 8 vCPUs (AMD EPYC).", "r²SCAN relaxations and searches for lower states under strain, in the DFT code (145 atoms): 1,160 s on 8 vCPUs (AMD EPYC 9755).", "r²SCAN saddle search and search for lower states, in the DFT code (145 atoms): 1,053 s on 8 vCPUs (AMD EPYC 9755).", "r²SCAN saddle searches and searches for lower states under strain, in the DFT code (145 atoms): 1,865 s on 8 vCPUs (Intel Xeon 6975P-C).", "HSE06 relaxation and search for lower states of the perfect supercell, in the DFT code (144 atoms): 21 s on one H200.", "HSE06 relaxation and search for lower states, in the DFT code (145 atoms): 27 s on one H100.", "HSE06 saddle search and search for lower states, in the DFT code (145 atoms): 33 s on one H100.", "PBEsol relaxation and search for lower states of the perfect supercell, in the DFT code (144 atoms): 51 s on 8 vCPUs (AMD EPYC).", "PBEsol relaxation and search for lower states, in the DFT code (145 atoms): 114 s on 8 vCPUs (AMD EPYC 9755).", "PBEsol saddle search and search for lower states, in the DFT code (145 atoms): 163 s on 8 vCPUs (AMD EPYC 9755)."]}